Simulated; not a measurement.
{"formula": "SrLaGaO4", "space_group": "I4mm", "property": "orbital make-up of the electronic states", "method": {"name": "r²SCAN, with Löwdin's projections of the states", "program": "our DFT code", "known_error": "In our tests on 61 crystals, our DFT code and VASP agreed within 0.05 eV on a centre and 1 point on a share nine times in ten, but another choice of orbitals often changes a share by 10 to 60% of itself, and typically moves a centre by 0.1 eV, or by 0.3 for an early metal's d and 0.7 for a metal's p."}, "notes": ["Our DFT code projects the states on free atoms' orbitals, made orthogonal by Löwdin's method, and our own script averages over energy, so counts and shares are approximate.", "A shell's centre is the mean energy of the middle 80% of its filled states, over all its element's atoms, and its marks are the means around their 10% and 90% points. Its count includes its share of the bonds, so a formally empty shell has one too.", "What a shell has below the lowest energy that is counted, as in the 2s bands of N, O and F, is left out, so its count can be short.", "Energies are from the valence-band top, and states are counted down to −12 eV, or −17 for Ga 4s. A shell may have gaps between its marks, so its centre is a mean and needn't be a level. Weight in a distant band can pull a mark far out, and the centre too.", "The shares of the highest filled and the lowest empty state are means over any states that are degenerate with them. Those within 0.3 eV can differ, since a flatter band nearby can outweigh that state.", "The rest of the states lies in shells that aren't named, such as most elements' outer s, or in no orbital, as between the atoms. Most metals' empty p shells aren't projected on, so their neighbours' counts and shares take in part of that weight.", "The empty d shell of Sr is projected on for the shares, and not for the counts.", "The d shells of Sr and La are wide enough to take in part of the neighbours' states, so their weight in the filled states can be too high.", "The f shell of La is empty in the free atom, so its count is mixed in from other states, and its weight in the filled states depends much on the projection.", "r²SCAN puts the empty f levels of La too low, so their share of the lowest empty states can be too high.", "The remaining notes are on the crystal's structure and ground state.", "The gap in r²SCAN is typically 20 to 30% too narrow, by our tests."], "values": {"filled_shells": {"La 5d": {"electrons_per_atom": 1.2, "centre_eV": -1.87, "lower_mark_eV": -3.6, "upper_mark_eV": -0.8}, "La 4f": {"electrons_per_atom": 0.2, "centre_eV": -1.15, "lower_mark_eV": -3.2, "upper_mark_eV": -0.3}, "Ga 4s": {"electrons_per_atom": 0.5, "centre_eV": -5.68, "lower_mark_eV": -8.3, "upper_mark_eV": -2.7}, "Ga 4p": {"electrons_per_atom": 0.7, "centre_eV": -3.25, "lower_mark_eV": -5.2, "upper_mark_eV": -1.5}, "O 2p": {"electrons_per_atom": 5.0, "centre_eV": -1.46, "lower_mark_eV": -3.9, "upper_mark_eV": -0.3}}, "shares_within_0.3_eV_of_the_valence_band_top_percent": {"O 2p": 93, "Sr 4d": 1, "La 5d": 1, "La 4f": 1, "the rest": 4}, "shares_within_0.3_eV_of_the_conduction_band_bottom_percent": {"La 5d": 54, "La 4f": 21, "Sr 4d": 18, "O 2p": 3, "the rest": 3}, "shares_of_the_highest_filled_state_percent": {"O 2p": 93, "La 5d": 2, "Sr 4d": 1, "the rest": 4}, "shares_of_the_lowest_empty_state_percent": {"La 5d": 56, "Sr 4d": 22, "La 4f": 16, "O 2p": 2, "the rest": 4}}, "structure": {"cell": {"a": 3.849, "c": 12.575}, "sites": [["Sr", "2a", 0, 0, 0], ["La", "2a", 0, 0, 0.2836], ["Ga", "2a", 0, 0, 0.6353], ["O", "2a", 0, 0, 0.4739], ["O", "2a", 0, 0, 0.8068], ["O", "4b", 0, 0.5, 0.147]], "relaxed_in": "r²SCAN", "starting_structure": "a calculated one from the Materials Project"}, "ground_state": {"method": "r²SCAN", "program": "our DFT code", "energy_above_hull_meV_per_atom": 0, "magnetic_order": "none"}, "run_times": {"this_property": ["Our DFT code, r²SCAN single point with density of states, 2 runs (7 atoms, 7×7×7 k-mesh, 15×15×15 k-mesh for the density of states): 11 to 12 s each on 16 vCPUs (AMD EPYC).", "Of these, the runs added for the analysis of the shells (methods run: r²SCAN) used 3.2 vCPU-minutes.", "Of these, the runs added for the analysis of the band edges (methods run: r²SCAN) used 2.9 vCPU-minutes.", "A calculation may also rest on runs that weren't added for it."]}}